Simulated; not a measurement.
{"film": "amorphous InGaZnO₄ of low density (5.24 g/cm³)", "defect": "one added H", "method": "Plane-wave PAW DFT in VASP 6.6.1, with the potentials In_d, Ga_d_GW, Zn, O and H, at 450 eV, in a periodic amorphous cell of about 72 metal atoms, made self-consistent at the one k-point (¼, ¼, ¼). Each run begins with a rough one in PBEsol, which in a charged cell gives a BRMIX warning, as it starts from neutral atoms. Every run is a single point at a structure that r²SCAN relaxed in our DFT code, in a cell that a learned potential had quenched. A defect's structure is a minimum from a search about one site. It needn't be the lowest there, nor its charge the stable one. The cell has one defect for about 100 O, and a uniform background cancels any charge. Its O are matched to the perfect film's by the least movement, which also names any vacant site, and a distance from the defect is from the nearest of that site and its H. r²SCAN and LAK are meta-GGAs, and HSE06 is a screened hybrid. A shift is a core electron's binding energy, as XPS sees it, less its element's mean in the perfect cell. An initial-state shift has no hole, and is that of the depth of r²SCAN's 1s level, for the metals too. A shift with the hole comes from the cost in total energy of taking an electron from one atom's O 1s, In 3d, Ga 2p or Zn 2p shell and out of the cell, while the valence electrons relax, without spin, and the atoms and the other core electrons are held. That cost less the 1s level's depth is set against its mean over eight O, or two atoms of that metal, drawn at random from the perfect cell, and the difference is added to the initial-state shift. A defect's cell is aligned with the perfect one on the levels of the half of the atoms that lie furthest from the defect. The atoms described are any hydroxyl's O, the nearest metal to any H on metal and, where electrons are trapped, the nearby metal or pair of metals whose spheres gain most s electrons in r²SCAN. Beside an H, those must also match the metals that hold the electrons in our DFT code. If that leaves no O or no metal, the most changed one is added, which is that within 4 Å whose 1s level the defect moves most, up or down. In, Ga and Zn count as bonded to O within 2.65, 2.35 and 2.5 Å, and to H within 2.45, 2.2 and 2.25, and H to O within 1.3.", "film's_making": "The film is modelled by 8 cubic, periodic and stoichiometric cells of 168 atoms, with no surface and no hydrogen of their own. A learned potential cooled each from a melt, at 10 K/ps from 1,900 to 700 K, in a swollen box that it then released, which left it less dense, with wider voids. r²SCAN relaxed the cells to zero pressure, though a cube keeps a shear stress of about 1 GPa, and aged them: it put a vacancy (neutral, and +2) or a proton at each O, or a hydride beside each metal atom, relaxed, undid that and relaxed again, and kept any form that was over 0.04 eV lower with no O–O or metal–metal bond. A wider search can still find lower ones. A sputtered or ALD film isn't made so, and its structure may differ.", "known_errors": "An initial-state shift can have the wrong sign beside a defect: in our first 450 or so defects, r²SCAN's hole added 0.4 to 1.0 eV at a hydroxyl, and took 0.3 to 1.0 eV from a metal with trapped electrons, 0.2 ± 0.1 from a hydride's metal and 0.1 ± 0.2 from an O beside a vacancy. Beside a charged defect that was alone, with no free carriers, the shifts would be roughly 0.2 eV higher for each positive charge and lower for each negative one, which can be 100% of them, and that isn't added. The few drawn atoms leave the zero of the shifts with a hole unsure by about 0.04 eV, or 8% of a shift of 0.5 eV. In five defects' cells, a cutoff of 600 eV or four k-points moved r²SCAN's shifts by at most 0.01 eV, or 2% of their mean size. Between gases, such shifts were within about 5% of those of PySCF with all electrons, though each metal had only two or three gases. No larger cell was tried, and no second code has repeated a film.", "lab_check": "Against hydroxyls' measured O 1s shifts in eight crystalline hydroxides and oxyhydroxides, r²SCAN's were 14% (0.16 eV) off on average, mostly too small, which passes our bar of 25%. LAK's and HSE06's were 12% off. In amorphous InGaZnO₄, ZnGa₂O₄ and ZnAl₂O₄, seven separations of O 1s from a metal's line, less the same in that metal's own oxide, were 92% (0.23 eV) off in r²SCAN, which misses that bar, though the sources themselves scatter by 0.1 to 0.3 eV. The shifts of metal–metal bonds in GaSe and InSe had the right sign and were 33% too small, but are too few for a test. No shift at a vacancy or a hydride was checked.", "series": "XPS shifts: added H atoms in amorphous InGaZnO₄ of low density (5.24 g/cm³)", "cell": {"name": "cell 8, site 75", "atoms_with_no_defect": "In24 Ga24 Zn24 O96", "side_Å": 13.34, "film's_density_g/cm³": 5.24}, "charge": "+1", "hydrogen_is": "a hydroxyl", "atoms_within_4_Å_of_the_defect_or_described_below,_by_their_numbers_in_this_cell,_xyz_in_Å": "H 168: 0.00 0.00 0.00; O 75: 0.53 -0.83 -0.17; O 138: -1.24 1.24 0.06; Ga 28: -0.32 -1.76 -1.63; Ga 25: 1.94 -1.24 0.98; O 163: -2.06 -1.57 -1.12; Zn 71: -2.62 0.11 1.12; Zn 51: -1.74 1.87 -1.71; Ga 42: -1.29 2.48 1.46; O 139: 0.33 -0.91 -3.09; O 158: 3.18 0.12 1.17; O 109: 1.56 -1.73 2.67; O 146: -2.57 -1.21 2.53; O 76: 2.85 -2.57 0.02; O 143: 0.10 2.80 2.63; O 160: -2.55 1.58 2.46; O 151: 0.16 -3.53 -1.71; Ga 31: -3.59 -0.57 -1.63", "atoms": [{"line": "O 1s of atom 75", "is": "a hydroxyl's O", "neighbours_(and_how_many_O_each_metal_has)": "Ga at 1.86 Å (4 O), Ga at 1.93 Å (4 O); H at 0.997 Å", "from_the_defect_Å": 1.0, "in_the_perfect_film": "Ga at 1.81 Å (4 O), Ga at 1.86 Å (4 O), Zn at 2.00 Å (4 O)", "moved_from_there_Å": 0.37, "initial-state_shift_in_r²SCAN_eV": 0.96, "of_which_the_change_from_the_perfect_film_eV": 1.17, "shift_with_the_hole_eV": {"r²SCAN": 1.93, "LAK": 2.03, "HSE06": 1.97}}, {"line": "Ga 2p of atom 25", "is": "the most changed metal within 4 Å", "neighbours": "O at 1.80, 1.85, 1.86 and 1.87 Å; nearest metal Zn at 2.98 Å", "from_the_defect_Å": 2.5, "in_the_perfect_film": "O at 1.80, 1.81, 1.88 and 1.88 Å; nearest metal Zn at 3.06 Å", "moved_from_there_Å": 0.04, "initial-state_shift_in_r²SCAN_eV": 0.04, "of_which_the_change_from_the_perfect_film_eV": 0.44, "shift_with_the_hole_eV": {"r²SCAN": 0.13, "LAK": 0.13, "HSE06": 0.15}}], "other_atoms_within_4_Å": {"columns": "the atom (and its neighbours), its distance from the defect in Å, its initial-state shift in r²SCAN, and the change in that from the perfect film, in eV", "rows": ["O 138 (GaZn2) 1.76 0.16 0.30", "Ga 28 (4 O) 2.42 0.09 0.24", "O 163 (Ga2Zn, was Ga2Zn2) 2.82 0.14 -0.21", "Zn 71 (4 O) 2.85 -0.09 -0.01", "Zn 51 (4 O) 3.08 0.01 0.01", "Ga 42 (4 O) 3.15 -0.12 -0.10", "O 139 (InGaZn) 3.24 -0.15 0.04", "O 158 (Ga2Zn) 3.39 0.07 0.09", "O 109 (GaZn2) 3.54 -0.61 0.33", "O 146 (Ga2Zn) 3.81 0.21 0.05", "O 76 (Ga2Zn) 3.83 0.30 0.20", "O 143 (Ga2Zn) 3.85 0.20 0.17", "O 160 (InGaZn, was InGa2) 3.88 -0.51 -0.53", "O 151 (InGa2) 3.92 0.12 0.17", "Ga 31 (4 O) 3.98 0.02 0.12"]}, "initial-state_shifts_in_r²SCAN_of_the_cell's_95_O_other_than_a_hydroxyl's": {"mean_change_from_the_perfect_film_of_the_10_within_4_Å_eV": 0.06, "greatest_eV": {"here": 0.76, "at_the_same_sites_in_the_perfect_film": 0.76}, "number_over_+0.8_eV": {"here": 0, "at_the_same_sites_in_the_perfect_film": 0}}, "rough_addition_to_the_shifts_beside_the_defect_if_it_were_alone,_with_no_background_or_free_carriers,_as_a_point_charge_in_the_film's_calculated_static_permittivity_eV": 0.25, "mean_seconds_for_one_hole_on_16_vCPUs,_with_the_last_two_starting_from_r²SCAN's_orbitals": {"the start in PBEsol": 310, "r²SCAN": 478, "LAK": 568, "HSE06": 3110}, "run_times": ["r²SCAN ground state, with core levels and field gradients, in VASP, 2 runs (168 to 169 atoms): 573 to 601 s each on 16 vCPUs (AMD EPYC).", "single points with a core hole in r²SCAN, then LAK, then HSE06, in VASP, 2 runs (169 atoms): 3,902 to 5,031 s each on 16 vCPUs (AMD EPYC).", "LAK ground state, with core levels and field gradients, in VASP (169 atoms): 1,224 s on 16 vCPUs (Intel Xeon).", "HSE06 ground state, with core levels and field gradients, in VASP (169 atoms): 4,614 s on 16 vCPUs (AMD EPYC)."]}